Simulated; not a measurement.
{"formula": "Y2Ir3Ge5", "space_group": "Cmc2_1", "property": "relaxed structure and formation energy", "method": {"name": "r²SCAN", "program": "dft", "known_error": "On alloys and other crystals with few anions or none in our tests, it missed measured formation enthalpies by 0.05 eV per atom and volumes by 1.5% on average. Its competing phases and elements may have used any of our builds. Put on one zero, their energies agreed within 0.13 meV per atom in nine of ten, but about one magnetic run in fifty ended in another state."}, "notes": ["A learned potential took the relaxation's first steps, and DFT finished it. No distortion of lower symmetry was looked for, except any that an order of spins or orbitals brings, so the crystal may be unstable against one.", "The values with spin–orbit coupling rest on a further run, with no atom moved. All the others leave it out.", "The hull is built from a list of measured and predicted phases of these elements, in the same method. Most of those were relaxed by a learned potential and then loosely by DFT, which in a few left the potential's cell as it was.", "In our tests the cohesive energies of 22 transition metals missed by 0.4 eV per atom on average, and a compound carries its elements' errors in proportion.", "The states at the Fermi level are averaged over about 0.1 eV.", "A label such as Y1 counts that element's sites, in the structure's order.", "The formation energy is relative to hcp Y (ferromagnetic in r²SCAN, unlike the real metal; the moments lower that metal by about 40 meV per Y atom), fcc Ir and diamond Ge."], "values": {"formation_energy_eV_per_atom": -0.737, "energy_above_hull_meV_per_atom": 43, "cohesive_energy_eV_per_atom": 5.64, "band_gap_eV": 0.0, "states_at_fermi_level_per_eV_per_atom": 0.36, "unenhanced_sommerfeld_coefficient_mJ_per_K2_per_mol_of_atoms": 0.85, "density_g_per_cm3": 10.51, "volume_Å3_per_atom": 17.66, "magnetic_order": "none", "formation_energy_with_spin_orbit_eV_per_atom": -0.729, "band_gap_with_spin_orbit_eV": 0.0, "states_at_fermi_level_with_spin_orbit_per_eV_per_atom": 0.37, "dimensions_of_bonding": 3, "is_polar": true, "nearest_neighbours_Å": {"Ir–Ge": 2.44, "Y–Ir": 2.81, "Y–Ge": 2.91}, "neighbours": {"Y1": "6 Ir at 2.81 to 3.50 Å, 8 Ge at 2.91 to 3.19 Å and 2 Y at 3.57 Å", "Y2": "9 Ge at 2.94 to 3.36 Å and 5 Ir (2 at 3.15, 2 at 3.29 and 1 at 3.32 Å) [1 more Ge at 3.59 Å]", "Ir1": "6 Ge at 2.49 to 2.70 Å and 3 Y (1 at 2.81 and 2 at 3.15 Å)", "Ir2": "7 Ge at 2.55 to 2.66 Å and 2 Y at 3.29 Å", "Ir3": "5 Ge at 2.44 to 2.65 Å and 5 Y (2 at 2.97, 2 at 3.17 and 1 at 3.32 Å)", "Ge1": "3 Ir (2 at 2.44 and 1 at 2.52 Å), 1 Ge at 2.86 Å and 4 Y (2 at 2.94, 1 at 3.11 and 1 at 3.16 Å)", "Ge2": "4 Ir (1 at 2.49, 2 at 2.58 and 1 at 2.66 Å), 3 Ge (1 at 2.90 and 2 at 3.01 Å) and 3 Y (2 at 3.02 and 1 at 3.21 Å)", "Ge3": "3 Ir (2 at 2.57 and 1 at 2.62 Å), 4 Ge (1 at 2.86, 1 at 2.90 and 2 at 3.01 Å) and 3 Y (2 at 2.95 and 1 at 3.22 Å)", "Ge4": "4 Ir (1 at 2.55, 1 at 2.62 and 2 at 2.70 Å), 1 Ge at 2.74 Å and 2 Y at 3.19 Å [1 more Y at 3.59 Å]", "Ge5": "4 Ir (2 at 2.59, 1 at 2.61 and 1 at 2.65 Å), 1 Ge at 2.74 Å and 5 Y (2 at 2.91, 2 at 3.19 and 1 at 3.36 Å) [2 more Ge at 3.20 Å]"}, "shortest_distances_of_other_pairs_Å": {"Ir–Ir": 3.93}, "lowest_mixture_of_other_formulas": [{"formula": "YIrGe2", "space_group": "Immm", "share_of_atoms": 0.73, "formation_energy_eV_per_atom": -0.875, "structure_is_from": "the Materials Project"}, {"formula": "Ir4Ge5", "space_group": "P-4c2", "share_of_atoms": 0.196, "formation_energy_eV_per_atom": -0.355, "structure_is_from": "the Materials Project"}, {"formula": "Y4Ir7Ge6", "space_group": "Im-3m", "share_of_atoms": 0.074, "formation_energy_eV_per_atom": -0.942, "structure_is_by_analogy": true}], "energy_above_that_mixture_meV_per_atom": 41}, "measured": ["Measured on Ge5Ir3Y2 (Ibam): band gap 0 eV (a metal, no gap)."], "structure": {"cell": {"a": 4.196, "b": 24.61, "c": 6.84}, "sites": [["Y", "4a", 0, 0.0205, 0], ["Y", "4a", 0, 0.3241, 0.0073], ["Ir", "4a", 0, 0.1066, 0.2703], ["Ir", "4a", 0, 0.2788, 0.4966], ["Ir", "4a", 0, 0.4455, 0.2181], ["Ge", "4a", 0, 0.1001, 0.6374], ["Ge", "4a", 0, 0.2063, 0.2087], ["Ge", "4a", 0, 0.2089, 0.7853], ["Ge", "4a", 0, 0.3822, 0.5257], ["Ge", "4a", 0, 0.4521, 0.8374]], "relaxed_in": "r²SCAN", "before_relaxation": {"source": "a calculated one from the Alexandria database", "space_group": "Cmc2_1", "cell": {"a": 4.226, "b": 24.777, "c": 6.898}, "sites": [["Y", "4a", 0, 0.0202, 0], ["Y", "4a", 0, 0.3242, 0.0021], ["Ir", "4a", 0, 0.106, 0.2699], ["Ir", "4a", 0, 0.2785, 0.4917], ["Ir", "4a", 0, 0.4459, 0.2182], ["Ge", "4a", 0, 0.1004, 0.6379], ["Ge", "4a", 0, 0.2057, 0.2052], ["Ge", "4a", 0, 0.2086, 0.7802], ["Ge", "4a", 0, 0.3818, 0.5229], ["Ge", "4a", 0, 0.4522, 0.8373]]}}, "notes_on_the_results": {"notes": ["The crystal lies 43 meV per atom above another structure of this formula, one from the Materials Project in space group Ibam. That structure has a formation energy of −0.780 eV per atom and 17.9 Å³ per atom, and is listed with 20 atoms in its primitive cell. On its own mesh of k-points, that structure's gap is zero in r²SCAN.", "No lower state came from starting with parallel or opposed spins."]}, "run_times": {"relaxation_and_ground_state": ["The learned potential PET-MAD, first guess at the structure, which DFT may not use (20 atoms): 12 s on 4 vCPUs (Intel Xeon).", "r²SCAN single point, 3 runs (20 atoms): from 54 s (120 k-points, light settings) to 74 s (36 k-points, spin-polarised) on 4 vCPUs (Intel Xeon), summing to 3.2 min.", "r²SCAN single point, 9 runs: from 24 s (20 atoms, 135 k-points, spin-polarised, light settings) to 2.2 min (40 atoms, 60 k-points, spin-polarised, light settings) on 16 vCPUs, summing to 7.4 min.", "r²SCAN relaxation (20 atoms, 120 k-points, 7 steps): 70 s on 16 vCPUs (Intel Xeon).", "r²SCAN single point with band energies (20 atoms, 120 k-points, bands at 125 k-points): 48 s on 16 vCPUs (Intel Xeon).", "r²SCAN single point with density of states (20 atoms, 100 k-points, 800-point k-mesh for the density of states): 50 s on 16 vCPUs (Intel Xeon).", "r²SCAN+SOC single point with density of states (20 atoms, 100 k-points, 800-point k-mesh for the density of states): 91 s on 16 vCPUs (AMD EPYC).", "Together these used 3.4 vCPU-hours."]}}